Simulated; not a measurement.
{"formula": "Be4Te3Se", "space_group": "P-4m2", "property": "point defect", "of": {"defect": "Se on Te's site", "site": ["Te", "2f", 0.5, 0.5, 0.2595]}, "method": {"name": "DD-RSH-CAM supercell at one k-point, with the atoms held where r²SCAN left them after a search in PBEsol, and corrected for its size", "program": "VASP 6.6.1, with our DFT code for the band gap and the permittivities, and pydefect 0.10.1 for the correction"}, "notes": ["An electron that might trap itself beside it wasn't sought. Only the nearest neighbours are listed, so longer bonds may be left out.", "The remaining notes are on the crystal's structure and ground state.", "The gap in r²SCAN is typically 20 to 30% too narrow, by our tests.", "With spin–orbit coupling a gap in r²SCAN is usually too narrow, so it needn't be nearer the real one than the gap without."], "values": {"host_band_gap_eV": 2.9, "stable_charges": [0], "transition_levels": []}, "structure": {"cell": {"a": 3.92, "c": 11.049}, "sites": [["Be", "2g", 0, 0.5, 0.13], ["Be", "2g", 0, 0.5, 0.6103], ["Te", "1a", 0, 0, 0], ["Te", "2f", 0.5, 0.5, 0.2595], ["Se", "1d", 0, 0, 0.5]], "relaxed_in": "r²SCAN", "starting_structure": "a calculated one, made by putting other elements into a structure from the Materials Project or the Crystallography Open Database and relaxing it with the learned potential PET-OMat"}, "ground_state": {"method": "r²SCAN", "program": "our DFT code", "energy_above_hull_meV_per_atom": 28, "magnetic_order": "none"}, "notes_on_the_results": {"notes": ["Charges from +2 to −2 were calculated, in a supercell of 64 atoms whose images lie 11.1 Å apart. There, at one mean-value k-point, away from Γ, VASP relaxed 13 defect structures with PBEsol, and then, with r²SCAN, the best at each charge that the defect held. A relaxation stops, often at its first step in the second functional, once it is predicted to gain under 4 meV more in the first or 8 meV in the second, and that gain is counted. One that runs out of steps may have up to 50 meV left. The size correction (after Kumagai and Oba) uses a static permittivity of 8.1 to 8.2 by axis. Of two sites it is on the one that is lowest at a charge of 0, by 0.02 eV in PBEsol. Its other charges were started only there, and on another site its levels may differ.", "VASP then ran DD-RSH-CAM on one of the defect's structures and on the perfect cell, with the atoms held. Those are the states that were stable in r²SCAN or might become so, and the hybrid hasn't tested any other charge. The valence-band top is the perfect cell's highest level, moved by r²SCAN's step from its k-point to the true top, and the gap of 2.9 eV is DD-RSH-CAM's by our DFT code. These values leave out spin–orbit coupling, which narrows the ground state's gap by 0.28 eV. DD-RSH-CAM's share of exact exchange falls from 100% at short range to 15% at long range, which is the inverse of the crystal's electronic permittivity, and is half way between at 0.4 Å.", "The defect is neutral at every Fermi level, with no level found in the gap. No positive state was found to be stable in the gap. No negative state was found to be stable in the gap.", "Counting from the valence-band top, the study from r²SCAN's energies, in HSE06's gap of 2.6 eV, has no level in the gap.", "At a charge of 0, it has 4 Be at 2.28 Å, where Te had 4 Be at 2.43 Å."], "on_the_method": {"known_error": "This sort of defect wasn't checked systematically, but donors' levels deeper than 0.1 eV were 0.4 eV from measured ones on average, and anion vacancies' 0.2 eV."}}, "run_times": {"this_property": ["Our DFT code, r²SCAN DFPT permittivity and Born charges with their ground state (8 atoms, 100 k-points, further k-points of its own for the field's response): 52 s on 4 vCPUs (AMD EPYC).", "Our DFT code, RPA@r²SCAN dielectric matrix at one q-point with its ground state (8 atoms, 4 k-points, 708 empty bands, 150 eV screening cutoff): 9 s on 16 vCPUs (AMD EPYC).", "Our DFT code, DD-RSH-CAM single point (8 atoms, 50 k-points): 30 s on 16 vCPUs (AMD EPYC).", "Our DFT code, DD-RSH-CAM's screened stand-in single point with band energies (8 atoms, 50 k-points, bands at 3 k-points): 43 s on 16 vCPUs (AMD EPYC).", "Our DFT code, r²SCAN single point (8 atoms, 50 k-points): 6 s on 4 vCPUs (AMD EPYC).", "Our DFT code, HSE06 single point with band energies (8 atoms, 50 k-points, bands at 3 k-points): 40 s on 16 vCPUs (AMD EPYC).", "Our DFT code, r²SCAN single point with band energies (8 atoms, 128 k-points, bands at 4 k-points): 10 s on 4 vCPUs (AMD EPYC).", "Our DFT code, r²SCAN DFPT Γ-point phonons, permittivity and Born charges with their ground state (8 atoms, 100 k-points, further k-points of its own for the field's response): 30 s on 16 vCPUs (AMD EPYC).", "pydefect, finite-size charge corrections, 10 runs: 3 s each on 4 vCPUs (AMD EPYC), summing to 30 s.", "Its runs, timed or not, include those on the perfect crystal, and the semilocal search for the defect's structures."]}}